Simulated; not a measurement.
{"formula": "Y5Pd2Te", "space_group": "I4/mcm", "property": "Bader charges", "method": {"name": "r²SCAN, with Bader's analysis of an all-electron density by linearised augmented plane waves (LAPW), on the structure that was relaxed by PAW", "program": "The DFT code, after a first analysis in the DFT code", "known_error": "LAPW is used since a first analysis by PAW showed a very flat density between the atoms. There a small change of the density can create, remove or multiply the electrons outside the atoms, and the DFT code warns that even a small error or strain can change an atom's charge by over 1 e. We give no figure for LAPW's own error, and these values are for one functional, one volume and one k-mesh, and for its default basis. A larger basis can still change or remove a faint maximum."}, "notes": ["Sites are numbered by element in the order of the structure's list, and are given only where an element's atoms differ by 0.05 e or more.", "A Bader charge is not an oxidation state: in a salt it's usually smaller, and in an alloy it also counts how the atoms share the space.", "Our own script averages the atoms' charges, and gives any maximum of the density on a bond between two like atoms of a non-metal or metalloid to those atoms.", "Electrons between the atoms, as in an electride, count as an atom's unless the density has a maximum there.", "The values leave out spin–orbit coupling."], "values": {"mean_charges_e": {"Y": 1.38, "Pd": -2.41, "Te": -1.86}, "charges_of_unlike_sites_e": {"Y1": 1.45, "Y2": 1.36}, "mean_basin_volumes_Å3": {"Y": 19.2, "Pd": 33.6, "Te": 41.2}, "electrons_outside_the_atoms_per_formula_unit": 0.21}, "structure": {"cell": {"a": 7.874, "c": 13.346}, "sites": [["Y", "4c", 0, 0, 0], ["Y", "16l", 0.1543, 0.6543, 0.1402], ["Pd", "8h", 0.3621, 0.8621, 0], ["Te", "4a", 0, 0, 0.25]], "relaxed_in": "r²SCAN", "starting_structure": "a calculated one from the Alexandria database"}, "ground_state": {"method": "r²SCAN", "program": "dft", "energy_above_hull_meV_per_atom": 32, "magnetic_order": "none"}, "notes_on_the_results": {"notes": ["The density has maxima away from the nuclei, whose 0.21 electrons per formula unit belong to no atom.", "Those maxima are faint: on the way to a nearby nucleus the density falls by at most 0.65%. The charges of a formula unit's atoms add up to the electrons outside the atoms, and so depend on them too.", "No other run in this record confirms LAPW's figures."]}, "run_times": {"this_property": ["r²SCAN single point with Bader charges (16 atoms, 245 k-points): 14 s on 16 vCPUs (AMD EPYC).", "r²SCAN all-electron LAPW single point with Bader charges (16 atoms, 245 k-points): 4.8 min on 4 vCPUs (Intel Xeon).", "Together these used 23 vCPU-minutes."]}}